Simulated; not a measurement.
{"property": "binding of a point defect to a dislocation", "host": "CdTe", "host_structure": "zinc-blende", "dislocation": "Frank partial of interstitial type", "burgers_vector": "1/3⟨111⟩, 3.79 Å long", "line": "⟨110⟩", "fault_plane": "{111}", "core": "Te core", "form": "a bonding that the learned potential proposed", "defect": "Sn in place of Cd", "series": ["Substitutes for Cd, and its vacancy, at the Frank partial of interstitial type (Te core) in CdTe, by defect", "Sn in place of Cd at the dislocations of CdTe, by dislocation"], "definition": "The defect's energy in the perfect crystal less that at its best place found at the core, each over the same cell without it, so that a positive value means attraction. The defect is defined by the atoms added and removed, and may take any shape. The main value has the Fermi level at the middle of each method's own gap, and on each side the charge that HSE06 makes stable there, among those found. The cores' own bands keep their filling.", "cell": "A periodic cell of 624 atoms, 18.5 Å long along the line, has two straight dislocations of opposite sign, joined by a ribbon of extrinsic stacking fault. Each lies 24 Å from the nearest other, and the cell was strained to cancel its mean stress, except along the line. The two cores are chemically unlike, and can carry opposite charges, which shifts each one's electrostatic potential. One dislocation takes the defect.", "method": "Plane-wave PAW DFT in our DFT code, at 0 K, with no vibrations or spin–orbit coupling. Every run has a cutoff of 330 eV (the middle of its fade, and below the program's default for many elements), with our DFT code's larger frozen core for Cd and Te, and Gaussian smearing of 0.01 eV. r²SCAN relaxed the structures, at its own lattice. The values in HSE06 and a dielectric-dependent r²SCAN hybrid (13.3% exact exchange, which is 1/ε∞ in r²SCAN) are single points on those. Each supercell's energy follows our DFT code's search for lower electronic states, magnetic ones included. The reference is a perfect supercell of 576 atoms with the same length along the line. Forces are under 0.02 eV/Å, at the k-point (¼, ¼, ¼). Charged cells have Kumagai and Oba's correction, with r²SCAN's static permittivity (a mean of 10.7), and the two cells are aligned by the potential at the atoms farthest from the cores. A charge counts only where our own test finds its carriers bound to the defect, and not spread through the cell or along a core. A carrier that only a hybrid's own relaxation would trap is missed.", "search": "At the core the learned potential PET-MAD made 64 relaxations, from unlike sites and from random leaps. At each charge of the main search another learned potential relaxed 44 starts. DFT relaxed 26 structures: the lowest of those and some sites picked for their strain or bonding, and at other charges its own lowest and some with a bond opened. The perfect crystal was searched likewise, with 11 in DFT.", "known_errors": "This kind of calculation missed its small check against measurements. In Si, r²SCAN binds neutral O 44% and neutral B 90% more strongly than measured, and neutral Au 53% more weakly, though measurements average over sites. A weaker check of sites, mostly against images of nitride alloys, passed with 9 of 10: in eight cases in GaN, AlN and diamond (four from one experiment) r²SCAN puts the solute on the observed side of the core, as its size alone would, and in GaN it picks the dislocation that gathers more Al, but not the one that gathers more Mg. Binding energies in other hosts, and the charge levels, are unchecked. In 15 repeats, a cell with 1.8 times the atoms changed r²SCAN's binding by 0.025 eV (3%) on average, and by up to 0.08 eV (20%) for a charged dopant in GaAs. In 5, a longer line changed it by 0.016 eV (1%) on average. In 29 random cases, two searches from different seeds, one twice as wide and neither with exchanges of atoms, gave main values within 0.05 eV in 25. For a vacancy and an interstitial in SiC they differed by 0.6 and 0.7 eV (19 and 66%). In 6 cases the energy at some charge differed by over 0.1 eV, so the other charges and the levels are less sure. On 67 bindings in 14 semiconductors, r²SCAN in VASP differed by 0.024 eV (2%) on average, and at most by 0.18 eV (43%), for Cu in InP. That leaves out five in which VASP ended in another spin state, and those in which it gave no value. In 58 tests of r²SCAN, PBEsol and RPBE on small cells, these settings gave forces within 0.5% of those at 600 eV with the default cores.", "charge": {"at_the_core": 0, "in_the_perfect_crystal": 1}, "binding_energy_eV": {"r²SCAN": 0.93, "HSE06": 0.88, "dielectric-dependent r²SCAN hybrid": 0.95}, "agreement": "All find attraction. They span 0.07 eV, or 8% of their mean size.", "by_charge": {"+2": {"r²SCAN at the core": "4 Te at 2.76–2.82 Å, 0.0 μB", "r²SCAN in the perfect crystal": "4 Te at 2.81 Å, 0.0 μB", "binding_eV": {"r²SCAN": 0.54, "HSE06": 0.57}}, "+1": {"r²SCAN at the core": "4 Te at 2.74–2.84 Å, 1.0 μB", "r²SCAN in the perfect crystal": "4 Te at 2.94 Å, 1.0 μB", "binding_eV": {"r²SCAN": 0.47, "HSE06": 0.5}}, "0": {"r²SCAN at the core": "3 Te at 2.88–2.98 Å, 0.0 μB", "r²SCAN in the perfect crystal": "4 Te at 3.06 Å, 0.0 μB", "binding_eV": {"r²SCAN": 1.03, "HSE06": 1.01}}, "−1": {"r²SCAN at the core": "3 Te at 2.87–2.99 Å, 1.0 μB", "r²SCAN in the perfect crystal": "not calculated"}, "−2": {"r²SCAN at the core": "4 Te at 2.86–3.29 Å, 0.0 μB, but not stable while the clean core is neutral, so the core itself may hold these carriers", "r²SCAN in the perfect crystal": "leaves electrons in a band"}}, "charge_levels": {"about": "Transitions between the charges that count, in eV above the perfect crystal's valence edge, so with no shallow, hydrogen-like ones. HSE06 has only the charges that r²SCAN makes stable, or nearly so, in or near its gap, at the core or in the crystal. The core's are given only within the window in which the clean core stays neutral, as judged by the clean array's bands and by opening or forming a bond to trap two carriers, with like trials of one.", "r²SCAN": {"crystal's_gap": 1.17, "in_the_perfect_crystal": {"+2/+1": 0.38, "+1/0": 0.69}, "window": [0.27, 1.13], "at_the_core": {"0/−1": 1.09}, "binding_eV_with_the_Fermi_level_at_the_window's_ends": [0.54, 1.07]}, "HSE06": {"crystal's_gap": 1.52, "in_the_perfect_crystal": {"+2/+1": 0.66, "+1/0": 0.9}, "window": [0.33, 1.44], "at_the_core": {"+2/0": 0.56, "0/−1": 1.41}, "binding_eV_with_the_Fermi_level_at_the_window's_ends": [0.57, 1.04]}}, "by_place": {"about": "r²SCAN's binding at each unlike place that it relaxed, with the charge 0 there and in the perfect crystal.", "columns": ["x from the core's middle (Å)", "y", "the clean site's volume (% over the crystal's)", "nearest atoms", "binding (eV)"], "rows": [[0.6, -0.7, 14.5, "3 Te at 2.88–2.98 Å", 1.03], [-2.9, 1.3, 2.6, "4 Te at 2.93–3.40 Å", 1.01], [-0.8, -2.3, -8.1, "5 Te + 1 Cd at 2.94–3.65 Å", 0.47], [-0.9, 4.1, -6.0, "5 Te at 2.77–3.24 Å", 0.47], [-4.4, -2.6, -8.4, "4 Te + 1 Cd at 2.97–3.69 Å", 0.09], [12.7, -11.6, 0.2, "4 Te at 3.05–3.08 Å", 0.01, "between the dislocations"], [0.0, -4.3, -2.8, "3 Te + 3 Cd at 2.91–3.53 Å", -0.08]]}, "structures_in_r²SCAN": {"about": "Of the main states. Atoms are given in Å from the guest, with z along the line, and at the core y normal to {111}. The crystal's nearest neighbours are 2.84 Å apart. A Löwdin charge depends on its basis, and suits only a comparison of the two places.", "clean_core": {"period_ang": 9.27, "in_9.27_ang_of_line": {"rings_of_3_4_5_or_7_atoms": {"4": 1, "5": 2, "7": 1}, "atoms_without_their_four_usual_neighbours": {"Cd bonded to 3 Te": 1, "Te bonded to 1 Cd and 2 Te": 1, "Te bonded to 2 Cd and 1 Te": 1, "Te bonded to 3 Cd": 3, "Te bonded to 3 Cd and 1 Te": 1}}, "shortest_and_longest_bonds_ang": {"Cd–Te": [2.69, 3.06], "Te–Te": [2.75, 2.81]}, "least_and_greatest_bond_angle_deg": [78, 152]}, "at_the_core": {"ang_from_the_core's_middle": 1.0, "side": "away from the extra half-plane (stretched)", "clean_site's_Voronoi_volume_percent_over_the_crystal's": 14.5, "clean_site's_neighbours": {"Te": 3}, "electron's_potential_energy_at_the_clean_site_over_the_far_atoms'_eV": -0.16, "nearest_atoms": "3 Te at 2.88–2.98 Å", "ang_off_its_site": 1.18, "host_atoms_that_moved_over_0.3_bonds": 0, "Lowdin_charge_e": 0.15, "moment_added_to_the_cell_muB": 0.0, "atoms": ["Sn 0.00 0.00 0.00", "Te 1.33 -1.02 -2.34", "Te 1.42 -1.17 2.32", "Te -2.25 -1.90 0.46", "Cd -1.47 -1.16 3.08", "Te -1.37 1.71 2.86", "Te -0.32 4.17 0.18", "Cd 3.84 0.28 -2.05", "Te -1.14 2.13 -3.67", "Cd 1.47 -3.83 -2.05", "Cd 3.88 0.38 2.56", "Te -2.41 -1.80 -3.72", "Cd 1.49 -4.02 2.47"]}, "in_the_perfect_crystal": {"nearest_atoms": "4 Te at 2.94 Å", "ang_off_its_site": 0.01, "host_atoms_that_moved_over_0.3_bonds": 0, "Lowdin_charge_e": 0.29, "moment_added_to_the_cell_muB": 1.0, "guest's_Hirshfeld_moment_muB": 0.13, "charge_correction_eV": 0.06, "atoms": ["Sn 0.00 0.00 0.00", "Te 0.00 2.94 0.00", "Te 1.39 -0.97 2.40", "Te -2.78 -0.98 0.01", "Te 1.40 -0.98 -2.40", "Cd -0.03 0.03 -4.70", "Cd 1.34 -3.86 -2.32", "Cd -2.68 -3.86 0.00", "Cd 1.34 -3.86 2.32", "Cd -0.03 0.03 4.70", "Cd -4.06 0.03 -2.38", "Cd -1.37 3.82 -2.38", "Cd -1.37 3.82 2.38", "Cd -4.06 0.03 2.39", "Cd 4.10 0.03 2.32", "Cd 2.76 3.82 0.00", "Cd 4.10 0.03 -2.32"]}}, "run_times": ["r²SCAN relaxation of the host alone in the dipole's cell, with a search for lower electronic states, in our DFT code (624 atoms): 90 s on one H100.", "a search of a defect's sites and shapes, with the learned potential PET-MAD, 2 runs (576 to 624 atoms): 136 to 429 s each on 16 vCPUs (AMD EPYC, Intel Xeon).", "r²SCAN relaxation of the defect in the dipole's cell, with a search for lower electronic states, in our DFT code, 26 runs (624 atoms): 87 to 443 s each on one H100.", "relaxations with a learned potential, and not DFT, 9 runs (576 to 624 atoms): 6 to 11 s each on one shared H100.", "r²SCAN relaxation of the host after the guest has left, in the dipole's cell, with a search for lower electronic states, in our DFT code, 4 runs (624 atoms): 101 to 120 s each on one H100.", "HSE06 single point of the defect in the dipole's cell, with a search for lower electronic states, in our DFT code, 5 runs (624 atoms): 192 to 219 s each on one H100.", "HSE06 single point of the host alone in the dipole's cell, with a search for lower electronic states, in our DFT code (624 atoms): 216 s on one H100.", "r²SCAN relaxation of carriers that the clean core traps, in the dipole's cell, with a search for lower electronic states, in our DFT code, 10 runs (624 atoms): 137 to 560 s each on one H100.", "HSE06 single point of carriers that the clean core traps, in the dipole's cell, with a search for lower electronic states, in our DFT code, 3 runs (624 atoms): 194 to 217 s each on one H100.", "dielectric-dependent r²SCAN hybrid single point of the defect in the dipole's cell, with a search for lower electronic states, in our DFT code (624 atoms): 320 s on one H100.", "dielectric-dependent r²SCAN hybrid single point of the host alone in the dipole's cell, with a search for lower electronic states, in our DFT code (624 atoms): 301 s on one H100.", "r²SCAN relaxation of the host alone in the perfect supercell, with a search for lower electronic states, in our DFT code (576 atoms): 61 s on one H100.", "r²SCAN relaxation of the defect in the perfect supercell, with a search for lower electronic states, in our DFT code, 11 runs (576 atoms): 69 to 191 s each on one H100.", "HSE06 single point of the defect in the perfect supercell, with a search for lower electronic states, in our DFT code, 3 runs (576 atoms): 171 to 186 s each on one H100.", "HSE06 single point of the host alone in the perfect supercell, with a search for lower electronic states, in our DFT code (576 atoms): 135 s on one H200.", "dielectric-dependent r²SCAN hybrid single point of the defect in the perfect supercell, with a search for lower electronic states, in our DFT code (576 atoms): 253 s on one H100.", "dielectric-dependent r²SCAN hybrid single point of the host alone in the perfect supercell, with a search for lower electronic states, in our DFT code (576 atoms): 201 s on one H200."]}